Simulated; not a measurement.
{"formula": "Cs3Pb2Br7", "space_group": "I4/mmm", "property": "electric field gradients and quadrupole couplings", "method": {"name": "r²SCAN+rVV10", "program": "dft", "known_error": "In our tests on 74 crystals, 83 quadrupole couplings of various elements lay typically 10% from the measured ones, and within 25% four times in five, though small ones can be far off."}, "notes": ["The gradients are for atoms at rest. Vzz is the tensor's principal value of largest size. A coupling is the size of eQVzz/h, for the isotope's tabulated quadrupole moment Q (Stone, IAEA, INDC(NDS)-0833, 2021). A site's number counts its element's sites in the structure's order.", "Spin–orbit coupling is left out, which can move the gradients at and beside Pb. In our tests it moved some heavy elements' by next to nothing, and Bi's in Bi₂Se₃ by over half.", "We haven't compared a gradient at Pb with measurement, so the known error doesn't cover it.", "The remaining notes are on the crystal's structure and ground state.", "Without spin–orbit coupling, the gap in r²SCAN+rVV10 of a halide of Tl or Pb is typically about 10% too narrow.", "With spin–orbit coupling a gap in r²SCAN+rVV10 is usually too narrow, so it needn't be nearer the real one than the gap without."], "values": {"sites": {"Cs1": {"Vzz_1e21_V_per_m2": 1.31, "asymmetry": 0.0, "isotope": "133Cs", "quadrupole_coupling_size_MHz": 0.108, "highest_NQR_line_MHz": 0.023}, "Cs2": {"Vzz_1e21_V_per_m2": -3.41, "asymmetry": 0.0, "isotope": "133Cs", "quadrupole_coupling_size_MHz": 0.283, "highest_NQR_line_MHz": 0.061}, "Pb": {"Vzz_1e21_V_per_m2": -4.53, "asymmetry": 0.0}, "Br1": {"Vzz_1e21_V_per_m2": 17.1, "asymmetry": 0.0, "Vzz_axis": "along c (towards a neighbouring Pb)", "isotope": "79Br", "quadrupole_coupling_size_MHz": 128, "highest_NQR_line_MHz": 63.9}, "Br2": {"Vzz_1e21_V_per_m2": 10.8, "asymmetry": 0.0, "Vzz_axis": "along c (towards a neighbouring Pb)", "isotope": "79Br", "quadrupole_coupling_size_MHz": 80.4, "highest_NQR_line_MHz": 40.2}, "Br3": {"Vzz_1e21_V_per_m2": 17.8, "asymmetry": 0.14, "Vzz_axis": "at right angles to c (towards a neighbouring Pb)", "isotope": "79Br", "quadrupole_coupling_size_MHz": 133, "highest_NQR_line_MHz": 66.5}}}, "structure": {"cell": {"a": 5.862, "c": 29.449}, "sites": [["Cs", "2a", 0, 0, 0], ["Cs", "4e", 0, 0, 0.1788], ["Pb", "4e", 0, 0, 0.3983], ["Br", "2b", 0, 0, 0.5], ["Br", "4e", 0, 0, 0.2985], ["Br", "8g", 0, 0.5, 0.0954]], "relaxed_in": "r²SCAN+rVV10", "starting_structure": "a calculated one from the Alexandria database"}, "ground_state": {"method": "r²SCAN+rVV10", "program": "dft", "energy_above_hull_meV_per_atom": 31, "magnetic_order": "none"}, "notes_on_the_results": {"notes": ["By Löwdin's projections, Br1's p orbital along the axis of Vzz holds 1.68 electrons, and the two across it 1.89 each on average; Br2's p orbital along the axis of Vzz holds 1.72 electrons, and the two across it 1.88 each on average; Br3's p orbital along the axis of Vzz holds 1.66 electrons, and the two across it 1.87 each on average. These counts move charge from anions to cations, so they compare only between sites with like neighbours, and to about 0.03 electron. In our tests such counts followed large changes of a gradient, but not always those of about 10%."]}, "run_times": {"this_property": ["r²SCAN+rVV10 single point with electric field gradients (12 atoms, 100 k-points): 41 s on 4 vCPUs (Intel Xeon).", "r²SCAN+rVV10 single point (12 atoms, 100 k-points): 59 s on 4 vCPUs (Intel Xeon).", "Together these used 6.7 vCPU-minutes."]}}